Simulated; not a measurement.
{"formula": "Sr3Pd5Al6", "space_group": "Pmmn", "property": "plasma frequency and Fermi velocity", "method": {"name": "r²SCAN", "program": "The DFT code and BoltzTraP2 26.3.1", "known_error": "In our tests on 28 metals, its plasma frequencies missed the measured ones by 13% in the median and were mostly too high, most of all in the magnets Fe and FeSn, at 1.7 and 2.6 times the measured."}, "notes": ["BoltzTraP2 interpolated the bands from 2970 irreducible k-points. The sums over the Fermi surface are at 300 K, without spin–orbit coupling. The plasma frequency is Drude's, unscreened. All electrons are taken to have one mean free path λ, which isn't calculated. Correlations that make electrons heavier are left out."], "values": {"plasma_frequency_eV": 3.9, "rms_fermi_velocity_1e5_m_per_s": 4.99, "resistivity_times_mean_free_path_1e-16_ohm_m2": 17.6, "lowest_plasma_frequency_eV": 2.1, "highest_plasma_frequency_eV": 4.9, "resistivity_times_mean_free_path_along_best_axis_1e-16_ohm_m2": 11.5, "resistivity_times_mean_free_path_along_worst_axis_1e-16_ohm_m2": 48.1}, "structure": {"origin_choice": 2, "cell": {"a": 4.229, "b": 12.861, "c": 10.727}, "sites": [["Sr", "2a", 0.25, 0.25, 0.2381], ["Sr", "4e", 0.25, 0.5903, 0.2507], ["Pd", "2a", 0.25, 0.25, 0.6076], ["Pd", "4e", 0.25, 0.1393, 0.9751], ["Pd", "4e", 0.25, 0.5777, 0.6441], ["Al", "2b", 0.25, 0.75, 0.0114], ["Al", "2b", 0.25, 0.75, 0.5166], ["Al", "4e", 0.25, 0.079, 0.492], ["Al", "4e", 0.25, 0.554, 0.9221]], "relaxed_in": "r²SCAN", "starting_structure": "a calculated one from the Alexandria database"}, "ground_state": {"method": "r²SCAN", "program": "dft", "energy_above_hull_meV_per_atom": 64, "magnetic_order": "none"}, "notes_on_the_results": {"notes": ["The plasma frequency is 4.90 eV along a, 4.14 along b and 2.10 along c, with a root mean square of 3.90. On their own k-mesh, these sums have 0.49 states per eV and atom at the Fermi level.", "The resistivity times λ is 11.5 × 10⁻¹⁶ Ω m² along a, 16.0 along b and 48.1 along c, with a harmonic mean of 17.6."]}, "run_times": {"this_property": ["r²SCAN single point with band energies, 17 runs (28 atoms, 84 k-points): from 33 s (bands at 36 k-points) to 2.4 min (bands at 495 k-points) on 16 vCPUs, summing to 24 min.", "BoltzTraP2, band interpolation and Boltzmann transport, 6 runs (28 atoms, 16 bands): from 5 s (36 irreducible k-points) to 61 s (2,970 irreducible k-points) on 4 vCPUs (AMD EPYC), summing to 95 s.", "Together these used 6.5 vCPU-hours."]}}